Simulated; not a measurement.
{"film": "amorphous In–Ga–Zn oxide (In:Ga:Zn = 3:1:1)", "defect": "an oxygen vacancy", "method": "Plane-wave PAW DFT in VASP 6.6.1, with the potentials In_d, Ga_d_GW, Zn, O and H, at 450 eV, in a periodic amorphous cell of about 72 metal atoms, made self-consistent at the one k-point (¼, ¼, ¼). Each run begins with a rough one in PBEsol, which in a charged cell gives a BRMIX warning, as it starts from neutral atoms. Every run is a single point at a structure that r²SCAN relaxed in our DFT code, in a cell that a learned potential had quenched. A defect's structure is a minimum from a search about one site. It needn't be the lowest there, nor its charge the stable one. The cell has one defect for about 100 O, and a uniform background cancels any charge. Its O are matched to the perfect film's by the least movement, which also names any vacant site, and a distance from the defect is from the nearest of that site and its H. r²SCAN and LAK are meta-GGAs, and HSE06 is a screened hybrid. A quadrupole coupling, as NMR sees it, is C_Q = eQV_zz/h, where V_zz is the largest principal value in size of the electric field gradient at the nucleus, with the atoms at rest and no spin. η is that tensor's asymmetry, from 0 to 1, and near 1 the sign of C_Q means little. Q is 2.85783 for ²H, −25.58 for ¹⁷O, 772 for ¹¹⁵In, 107 for ⁷¹Ga and 122 for ⁶⁷Zn, in mb (Pyykkö, Mol. Phys. 116, 1328, 2018), the last good to 8%. The cores are frozen, so their polarisation is left out. The atoms described are any H, any hydroxyl's O, the nearest metal to any H on metal and, where electrons are trapped, the nearby metal or pair of metals whose spheres gain most s electrons in r²SCAN. Beside an H, those must also match the metals that hold the electrons in our DFT code. If that leaves no O or no metal, the most changed one is added, which is that within 4 Å whose 1s level the defect moves most, up or down. In, Ga and Zn count as bonded to O within 2.65, 2.35 and 2.5 Å, and to H within 2.45, 2.2 and 2.25, and H to O within 1.3.", "film's_making": "The film is modelled by 8 cubic, periodic and stoichiometric cells of 168 atoms, with no surface and no hydrogen of their own. A learned potential cooled each from a melt, at 10 K/ps from 1,900 to 700 K, at no pressure. r²SCAN relaxed the cells to zero pressure, though a cube keeps a shear stress of about 1 GPa, and aged them: it put a vacancy (neutral, and +2) or a proton at each O, or a hydride beside each metal atom, relaxed, undid that and relaxed again, and kept any form that was over 0.04 eV lower with no O–O or metal–metal bond. A wider search can still find lower ones. A sputtered or ALD film isn't made so, and its structure may differ.", "known_errors": "Against PySCF's r²SCAN with all electrons in 11 small molecules, the gradients at In, Ga and Zn were on average 10 to 12% too small with the usual potentials, and 2 to 4% with semicore ones, which free the next s and p shells. With either they were about 4% too small at O, and 3% too large at H. In four cells of amorphous InGaZnO₄, semicore potentials raised In's by 10%, Ga's by 9% and Zn's by 4%. No value here is corrected for that. In five defects' cells with the usual potentials, a cutoff of 600 eV or four k-points moved an element's in r²SCAN by under 1% on average. No larger cell was tried, and no second code has repeated a film.", "lab_check": "Against seven measured couplings of Zn, Ga and O in crystalline oxides and hydroxides, r²SCAN's median miss was 20%, which misses our bar of 15%, LAK's 20% and HSE06's 18%. r²SCAN's were 20 to 26% too small at three Ga, 43% at the one Zn, and up to 17% too large at three O. With semicore potentials, which we tried afterwards, its median miss was 18%. We found none at In or H, or in a film.", "series": "Quadrupole couplings: oxygen vacancies in amorphous In–Ga–Zn oxide (In:Ga:Zn = 3:1:1)", "cell": {"name": "cell 8, site 123", "atoms_with_no_defect": "In42 Ga14 Zn14 O98", "side_Å": 12.97, "film's_density_g/cm³": 6.27}, "charge": "+2", "metals_about_the_vacant_site_in_the_perfect_film": "In4", "atoms_within_4_Å_of_the_defect_or_described_below,_by_their_numbers_in_this_cell,_xyz_in_Å": "the vacant site: 0.00 0.00 0.00; O 127: 0.43 -0.87 1.10; In 26: 1.31 1.80 -0.06; In 2: -0.69 0.24 -2.39; In 13: 0.56 -2.58 -0.20; O 119: -0.13 -1.72 -2.02; In 11: -1.42 -1.11 2.04; O 128: -2.65 -0.97 0.46; O 130: 2.08 0.96 -1.74; O 92: 0.07 2.57 1.31; In 25: 2.18 -0.40 2.12; O 136: 2.49 -1.89 -0.45; O 86: 2.92 1.15 1.01; Ga 53: 3.08 -0.61 -1.61; O 153: -2.68 0.75 -2.18; O 151: -0.31 2.24 -2.82; O 78: -1.64 0.55 3.28; In 28: -1.84 2.45 2.12; O 124: -1.30 -3.52 0.29; Ga 52: -2.88 -2.65 -0.17", "about_this_form": ["A wider search in r²SCAN has since found a lower form at this site and charge."], "nuclei": [{"nucleus": "¹⁷O of atom 130", "is": "the most changed O within 4 Å", "neighbours_(and_how_many_O_each_metal_has)": "Ga at 1.86 Å (4 O), In at 2.03 Å (4 O), Zn at 2.07 Å (4 O)", "from_the_defect_Å": 2.88, "in_the_perfect_film": "Ga at 1.83 Å (4 O), Zn at 1.95 Å (4 O), In at 2.08 Å (5 O)", "moved_from_there_Å": 0.29, "in_the_perfect_film_in_r²SCAN": {"C_Q_MHz": 4.75, "η": 0.39}, "C_Q_MHz": {"r²SCAN": 4.31, "LAK": 4.11, "HSE06": 4.45}, "η": {"r²SCAN": 0.78, "LAK": 0.76, "HSE06": 0.83}}, {"nucleus": "¹¹⁵In of atom 26", "is": "the most changed metal within 4 Å", "neighbours": "O at 2.00, 2.03, 2.04 and 2.16 Å; nearest metal Ga at 3.07 Å", "from_the_defect_Å": 2.23, "in_the_perfect_film": "O at 2.05, 2.07, 2.08, 2.13 and 2.24 Å; nearest metal Ga at 3.09 Å", "moved_from_there_Å": 0.18, "in_the_perfect_film_in_r²SCAN": {"C_Q_MHz": -244, "η": 0.06}, "C_Q_MHz": {"r²SCAN": 426, "LAK": 420, "HSE06": 451}, "η": {"r²SCAN": 0.8, "LAK": 0.81, "HSE06": 0.81}}], "other_atoms_within_4_Å": {"columns": "the atom (and its neighbours), its distance from the defect in Å, C_Q in MHz in the perfect film in r²SCAN, the same here in r²SCAN, LAK and HSE06, and η here in r²SCAN", "rows": ["O 127 (In3, was In4) 1.47 2.69 -2.45 -2.20 -2.65 0.61", "In 2 (4 O, was 5 O) 2.50 -165 309 306 331 0.72", "In 13 (5 O, was 6 O) 2.65 213 203 203 214 0.90", "O 119 (In3Zn) 2.66 1.47 -3.39 -3.25 -3.53 0.96", "In 11 (4 O, was 5 O) 2.72 -195 -194 -191 -210 0.38", "O 128 (InGa) 2.86 5.10 4.90 4.51 5.20 0.52", "O 92 (In2Ga) 2.89 3.78 5.17 4.74 5.43 0.58", "In 25 (4 O, was 5 O) 3.07 251 -89 -87 -94 0.76", "O 136 (In2Ga, was In3Ga) 3.16 3.22 4.89 4.54 5.11 0.30", "O 86 (In3) 3.30 5.85 5.21 4.75 5.52 0.39", "Ga 53 (4 O) 3.53 -18.3 -15.0 -15.0 -15.7 0.98", "O 153 (In4) 3.53 3.09 3.41 3.12 3.63 0.90", "O 151 (In4) 3.61 -3.00 -4.14 -3.85 -4.34 0.52", "O 78 (In3Zn) 3.71 1.69 -2.23 -2.15 -2.32 0.23", "In 28 (5 O) 3.73 237 -225 -222 -238 0.75", "O 124 (InGa2) 3.76 5.08 5.06 4.75 5.27 0.35", "Ga 52 (4 O) 3.92 -14.4 -12.2 -12.0 -12.7 0.12"]}, "run_times": ["r²SCAN ground state, with core levels and field gradients, in VASP, 2 runs (167 to 168 atoms): 690 to 752 s each on 16 vCPUs (AMD EPYC).", "LAK ground state, with core levels and field gradients, in VASP (167 atoms): 587 s on 16 vCPUs (AMD EPYC).", "HSE06 ground state, with core levels and field gradients, in VASP (167 atoms): 2,591 s on 16 vCPUs (Intel Xeon)."]}